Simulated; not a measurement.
{"formula": "Cu5As", "space_group": "Cmmm", "property": "plasma frequency and Fermi velocity", "method": {"name": "r²SCAN", "program": "The DFT code and BoltzTraP2 26.3.1", "known_error": "In our tests on 28 metals, its plasma frequencies missed the measured ones by 13% in the median and were mostly too high, most of all in the magnets Fe and FeSn, at 1.7 and 2.6 times the measured."}, "notes": ["BoltzTraP2 interpolated the bands from 1089 irreducible k-points. The sums over the Fermi surface are at 300 K, without spin–orbit coupling. The plasma frequency is Drude's, unscreened. All electrons are taken to have one mean free path λ, which isn't calculated. Correlations that make electrons heavier are left out."], "values": {"plasma_frequency_eV": 6.62, "rms_fermi_velocity_1e5_m_per_s": 8.32, "resistivity_times_mean_free_path_1e-16_ohm_m2": 9.72, "lowest_plasma_frequency_eV": 6.1, "highest_plasma_frequency_eV": 7.11, "resistivity_times_mean_free_path_along_best_axis_1e-16_ohm_m2": 8.64, "resistivity_times_mean_free_path_along_worst_axis_1e-16_ohm_m2": 11.2}, "structure": {"cell": {"a": 3.648, "b": 11.063, "c": 3.652}, "sites": [["Cu", "2a", 0, 0, 0], ["Cu", "4i", 0, 0.3282, 0], ["Cu", "4j", 0, 0.1683, 0.5], ["As", "2c", 0.5, 0, 0.5]], "relaxed_in": "r²SCAN", "starting_structure": "a calculated one from the Alexandria database"}, "ground_state": {"method": "r²SCAN", "program": "dft", "energy_above_hull_meV_per_atom": 34, "magnetic_order": "none"}, "notes_on_the_results": {"notes": ["The plasma frequency is 7.11 eV along a, 6.63 along b and 6.10 along c, with a root mean square of 6.62. On their own k-mesh, these sums have 0.30 states per eV and atom at the Fermi level.", "The resistivity times λ is 8.64 × 10⁻¹⁶ Ω m² along a, 9.67 along b and 11.2 along c, with a harmonic mean of 9.72."]}, "run_times": {"this_property": ["r²SCAN single point with band energies, 4 runs (6 atoms, 576 k-points): from 15 s (bands at 170 k-points) to 23 s (bands at 320 k-points) on 4 vCPUs (AMD EPYC), summing to 82 s.", "r²SCAN single point with band energies (6 atoms, 576 k-points, bands at 1,089 k-points): 14 s on 16 vCPUs (AMD EPYC).", "BoltzTraP2, band interpolation and Boltzmann transport, 3 runs (6 atoms, 4 bands): from 9 s (436 irreducible k-points) to 12 s (1,089 irreducible k-points) on 4 vCPUs (Intel Xeon), summing to 31 s.", "Together these used 11 vCPU-minutes."]}}